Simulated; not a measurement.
{"formula": "InTiTe2", "space_group": "P-3m1", "property": "plasma frequency and Fermi velocity", "method": {"name": "r²SCAN+rVV10", "program": "The DFT code and BoltzTraP2 26.3.1", "known_error": "In our tests on 28 metals, its plasma frequencies missed the measured ones by 13% in the median and were mostly too high, most of all in the magnets Fe and FeSn, at 1.7 and 2.6 times the measured."}, "notes": ["BoltzTraP2 interpolated the bands from 202 irreducible k-points. The sums over the Fermi surface are at 300 K, without spin–orbit coupling. The plasma frequency is Drude's, unscreened. All electrons are taken to have one mean free path λ, which isn't calculated. Correlations that make electrons heavier are left out.", "These are the figures of the magnetic order that is given, and can change much with that order.", "The remaining notes are on the crystal's structure and ground state.", "r²SCAN+rVV10 can give a metal moments that are too large, or that the real one lacks, and can choose the wrong order."], "caution": "The crystal's structure or ground state is in some doubt; see the notes after the results.", "values": {"plasma_frequency_eV": 2.59, "rms_fermi_velocity_1e5_m_per_s": 4.44, "resistivity_times_mean_free_path_1e-16_ohm_m2": 36.8, "lowest_plasma_frequency_eV": 2.44, "highest_plasma_frequency_eV": 2.86, "resistivity_times_mean_free_path_along_best_axis_1e-16_ohm_m2": 34.4, "resistivity_times_mean_free_path_along_worst_axis_1e-16_ohm_m2": 38.1, "spin_polarisation_of_current_percent": -24}, "structure": {"cell": {"a": 3.925, "c": 8.34}, "sites": [["In", "1a", 0, 0, 0], ["Ti", "1b", 0, 0, 0.5], ["Te", "2d", "1/3", "2/3", 0.3016]], "relaxed_in": "r²SCAN+rVV10", "starting_structure": "a calculated one from the Alexandria database"}, "ground_state": {"method": "r²SCAN+rVV10", "program": "dft", "energy_above_hull_meV_per_atom": 80, "magnetic_order": "ferromagnetic", "kind_of_order_is_decided_in_this_method": false}, "notes_on_the_results": {"notes": ["The plasma frequency is 2.44 eV in the ab plane and 2.86 along c, with a root mean square of 2.59.", "The resistivity times λ is 38.1 × 10⁻¹⁶ Ω m² in the ab plane and 34.4 along c, with a harmonic mean of 36.8.", "The mean plasma frequency is 1.59 eV for the majority spin and 2.04 eV for the minority spin, which add in squares. In these sums the two spins have 0.26 and 0.10 states per eV and atom, with root-mean-square velocities of 3.22 and 6.59 × 10⁵ m/s. With one relaxation time, the current's spin polarisation is 24%, in favour of the minority spin.", "The remaining notes are on the crystal's structure and ground state.", "The magnetic order is undecided, since the lowest states are too close to rank with confidence."]}, "run_times": {"this_property": ["r²SCAN+rVV10 single point with band energies, 3 runs (4 atoms, 2,312 k-points, spin-polarised): from 13 s (bands at 100 k-points) to 18 s (bands at 320 k-points) on 16 vCPUs (AMD EPYC), summing to 44 s.", "BoltzTraP2, band interpolation and Boltzmann transport, 2 runs (4 atoms, 11 bands): 6 s (100 irreducible k-points) and 7 s (202 irreducible k-points) on 4 vCPUs (Intel Xeon).", "Together these used 13 vCPU-minutes."]}}